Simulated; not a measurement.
{"formula": "PbCu2O2", "space_group": "C2/c", "property": "a calculation that gave no result", "of": "the paramagnet's gap, local moments and mass enhancement, from its d electrons' repulsion", "method": {"name": "DFT+DMFT, starting from the crystal as relaxed in r²SCAN", "program": "Quantum ESPRESSO 7.5", "settings": {"double_counting": "following", "bands": "pbesol", "kelvin": 600, "anion_u": true}, "in_general": "Dynamical mean-field theory solves open d shells' density–density repulsion by quantum Monte Carlo, without magnetic order, spin–orbit coupling or correlations between atoms. It starts from DFT, with a fixed U lowering anions' p levels. U is from linear response (±0.5 eV), and J 70% of the atom's. Gaps are mostly within 1 eV of measurement (Fe₂O₃'s is nearly doubled), γ within about threefold. Some Mott insulators stay metallic. This calculation starts from PBEsol's bands. In our tests its gaps on r²SCAN's and PBEsol's bands differed by up to about 0.8 eV, either way. On r²SCAN's its γ was lower in 9 of 10 metals, typically by 15%, and so further below measurement in 8. On r²SCAN's bands over a third of the high-spin oxides of Mn, Fe and Co didn't settle, and so got no values. On PBEsol's, the fluoride MnF₂'s gap is 2 to 4 eV too narrow. Quantum ESPRESSO gives the bands and U. TRIQS gives the orbitals and lattice sums, and w2dynamics the Monte Carlo, which TRIQS repeats. Our own scripts run the loop, fit the self-energy, and derive gaps, masses and γ."}, "notes": ["Its times may leave out other runs that it had begun."], "structure": {"cell": {"a": 8.125, "b": 8.349, "c": 6.013, "beta": 132.51}, "sites": [["Pb", "4e", 0, 0.3769, 0.25], ["Cu", "4a", 0, 0, 0], ["Cu", "4c", 0.25, 0.25, 0], ["O", "8f", 0.1709, 0.1803, 0.2074]], "relaxed_in": "r²SCAN", "starting_structure": "a measured one from the Crystallography Open Database"}, "notes_on_the_results": {"notes": ["In PBEsol without spin, the d shells of Cu1 and Cu2 have under 0.25 states in the nearest 1.5 eV of the filled bands or of the empty ones. That is this method's cut-off, so it finds no open shell to correlate."]}, "run_times": {"this_calculation": ["Quantum ESPRESSO, PBEsol ground state with its orbital projections (10 atoms): 32 s on 16 vCPUs (AMD EPYC)."]}}